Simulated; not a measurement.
{"material": "amorphous Y₅₆Zr₄₄ oxide", "family": "amorphous high-κ oxides", "design": {"base": "Zr", "second": "Y", "second_percent": 56, "third": null, "third_percent": 0, "fourth": null, "fourth_percent": 0, "nitrogen": 0}, "nominal_atomic_percent": {"O": 63.24, "Y": 20.59, "Zr": 16.18}, "method": "One cell of this glass, which learned potentials quenched from the melt and DFT then relaxed. One cell's values scatter about the glass's. Springs kept the hot anions from pairing. So fast a quench leaves more disorder than a real glass has, and the composition may really crystallise or unmix. VASP then calculated the cells in r²SCAN+rVV10 at one k-point, without spin. A cell counts as relaxed if no force is over 0.15 eV/Å. A learned potential proposes how the ions follow a strain or a field, and directions in which it slides are pinned. That can leave one cell's modulus a fifth too high. The moduli are Voigt's averages, an upper bound. Neighbours are counted within 1.32 times the cation's usual distance to its three nearest anions, and their means are over the cations. The mean bond length averages each kind of bond's median. The formation energy is from the elements' crystals and molecules, whose runs had their own cutoff and k-meshes, with no correction. The electrons' responses are plain r²SCAN's. The spectrum is of independent electrons on a finer mesh, with the empty bands raised by HSE06's shift. Tauc's line is fitted where α is 30,000 to 200,000 per cm, and no gap is given where it ends well below the cells' lowest transitions. The index is at 633 nm, from ε∞ in a finite field, with that spectrum's dispersion.", "check_against_measurements": {"summary": "Against measurements on dense films and bulk glasses of oxides and oxynitrides, this method's mean error, and its root-mean-square error in a change, were: density 1% low and 5% (45 cases); Young's modulus 18% low and 21% (29 cases); index 1% high and 3% (34 cases); dielectric constant κ 3% low and 37% (76 cases); Tauc gap 13% low and 23% (31 cases, and 1 with no value). Over amorphous materials of all sorts, they were 1% high and 2% for 50 bond lengths, and 1% high and 13% for 53 coordination numbers. No formation energy or thermal conductivity was compared.", "properties": {"density": {"bar": "met", "least_change_taken_as_resolved": "12%"}, "Young's modulus": {"bar": "missed, with an error in a change of 21% (23% among films), against a bar of 11% and 64% for predicting no change", "least_change_taken_as_resolved": "26%"}, "refractive index": {"bar": "missed, with an error in a change of 4.1% among films, against a bar of 3.5% and 19% for predicting no change", "least_change_taken_as_resolved": "7%"}, "dielectric constant κ": {"bar": "missed, with an error in a change of 37% (45% among films), against a bar of 15% and 90% for predicting no change", "least_change_taken_as_resolved": "57%"}, "Tauc gap": {"bar": "missed, with an error in a change of 23%, against a bar of 9% and 39% for predicting no change", "least_change_taken_as_resolved": "26%"}, "mean bond length": {"bar": "missed, with an error in a change of 2.7% among films, against a bar of 2% and 22% for predicting no change", "least_change_taken_as_resolved": "4%"}, "mean coordination number": {"bar": "missed, with an error in a change of 13% (15% among films), against a bar of 10% and 69% for predicting no change", "least_change_taken_as_resolved": "17%"}}}, "known_limit": "In the comparison with measurements, five of nine films with much La or Zr had a calculated κ of 1.6 to 1.8 times the measured one, though two of LaLuO₃ had a third too little. So a rise in κ that comes from adding either may not be real.", "atoms_in_the_cell": {"O": 62, "Y": 20, "Zr": 16}, "density_g_per_cm3": 5.451, "youngs_modulus_gpa": 125.519, "mean_coordination": 6.75, "mean_bond_length_angstrom": 2.246, "formation_energy_ev_per_atom": -3.778, "static_dielectric_constant": 22.488, "refractive_index": 2.098, "tauc_gap_ev": 5.199, "bulk_modulus_gpa": 125.996, "shear_modulus_gpa": 47.048, "electronic_dielectric_constant": 4.263, "hse06_gap_between_levels_at_gamma_ev": 5.134, "failures": [], "structure_from_the_learned_potential": {"cubic_cell_side_angstrom": 10.901, "positions_angstrom": {"O": [[5.498, 6.907, 9.595], [1.491, 2.923, 1.054], [9.865, 1.316, 1.166], [9.396, 4.357, 8.042], [7.226, 1.92, 0.939], [8.577, 6.584, 0.001], [10.459, 6.502, 9.095], [4.172, 3.025, 0.863], [2.539, 6.3, 9.867], [0.502, 6.766, 6.595], [4.033, 10.684, 8.134], [0.727, 8.537, 2.037], [9.351, 2.441, 6.252], [9.008, 9.053, 9.724], [0.247, 6.164, 0.75], [2.503, 1.545, 6.584], [8.685, 5.465, 5.621], [0.207, 0.088, 6.428], [3.692, 9.004, 10.559], [3.853, 3.943, 6.345], [6.301, 1.788, 9.034], [3.049, 6.652, 7.377], [0.866, 3.847, 6.125], [6.013, 4.715, 1.354], [7.763, 6.681, 8.249], [9.285, 7.286, 2.73], [4.79, 0.362, 1.667], [9.322, 4.175, 1.183], [5.141, 2.955, 3.757], [7.384, 4.282, 9.715], [0.239, 0.473, 9.214], [8.384, 0.506, 7.782], [7.948, 0.957, 3.582], [5.749, 6.412, 6.676], [2.393, 2.049, 9.327], [7.203, 9.988, 5.527], [3.963, 7.989, 2.173], [0.401, 5.522, 4.112], [7.885, 4.115, 3.534], [6.504, 9.908, 10.511], [4.448, 5.769, 4.096], [6.681, 3.808, 7.069], [0.84, 8.581, 10.152], [9.168, 9.685, 1.303], [2.771, 5.361, 1.515], [2.435, 7.826, 4.609], [9.272, 2.328, 9.726], [6.437, 8.862, 8.05], [0.488, 3.843, 9.761], [1.841, 9.122, 7.865], [10.373, 2.816, 3.468], [3.154, 0.609, 4.06], [5.133, 1.313, 5.974], [6.776, 7.938, 1.256], [2.596, 3.489, 3.455], [6.743, 7.261, 4.363], [5.725, 9.457, 3.245], [4.605, 8.983, 5.921], [1.564, 0.331, 0.792], [9.127, 8.296, 6.585], [9.966, 9.732, 4.067], [4.675, 4.036, 9.307]], "Y": [[0.662, 4.542, 2.188], [10.359, 9.692, 8.08], [2.346, 7.473, 0.815], [8.292, 0.298, 10.577], [2.347, 10.521, 9.683], [10.875, 10.59, 2.266], [7.816, 5.875, 1.983], [2.989, 1.503, 1.961], [2.722, 10.303, 6.085], [0.599, 2.086, 7.433], [9.091, 0.316, 5.484], [0.155, 7.734, 4.11], [6.192, 10.894, 7.443], [2.338, 5.625, 5.632], [6.377, 4.819, 5.138], [4.176, 2.277, 7.98], [7.929, 8.97, 3.104], [4.32, 8.242, 8.221], [5.744, 0.624, 3.897], [2.66, 4.183, 10.392]], "Zr": [[10.067, 4.024, 5.058], [8.572, 2.554, 2.41], [4.504, 7.885, 4.121], [8.13, 2.686, 8.056], [1.424, 7.165, 8.499], [3.454, 2.518, 5.01], [4.298, 4.486, 2.472], [7.102, 8.018, 6.299], [9.599, 4.823, 10.097], [9.52, 6.288, 7.262], [10.162, 7.93, 0.473], [6.051, 5.355, 8.393], [6.017, 3.14, 10.82], [7.227, 7.995, 9.992], [5.148, 9.375, 1.136], [0.306, 1.955, 10.648]]}}, "structure_relaxed_by_dft": {"cubic_cell_side_angstrom": 10.882, "positions_angstrom": {"O": [[5.482, 6.879, 9.589], [1.493, 2.923, 1.05], [9.861, 1.314, 1.161], [9.377, 4.359, 8.018], [7.23, 1.911, 0.93], [8.543, 6.554, 10.876], [10.425, 6.521, 9.078], [4.161, 3.025, 0.872], [2.543, 6.3, 9.845], [0.494, 6.779, 6.573], [4.031, 10.679, 8.122], [0.72, 8.507, 2.024], [9.32, 2.432, 6.248], [8.989, 9.025, 9.706], [0.236, 6.122, 0.716], [2.491, 1.543, 6.578], [8.634, 5.479, 5.614], [0.215, 0.078, 6.422], [3.696, 8.99, 10.527], [3.845, 3.938, 6.33], [6.294, 1.781, 9.031], [3.044, 6.618, 7.353], [0.843, 3.847, 6.115], [6.011, 4.701, 1.373], [7.74, 6.674, 8.221], [9.278, 7.285, 2.697], [4.796, 0.383, 1.659], [9.316, 4.164, 1.19], [5.143, 2.968, 3.767], [7.371, 4.269, 9.695], [0.219, 0.456, 9.204], [8.39, 0.488, 7.816], [7.942, 0.932, 3.568], [5.733, 6.393, 6.659], [2.391, 2.026, 9.33], [7.18, 9.981, 5.525], [3.947, 8.001, 2.17], [0.377, 5.515, 4.111], [7.913, 4.094, 3.554], [6.498, 9.899, 10.481], [4.426, 5.769, 4.095], [6.651, 3.779, 7.058], [0.838, 8.57, 10.121], [9.154, 9.677, 1.289], [2.758, 5.365, 1.517], [2.417, 7.85, 4.599], [9.273, 2.361, 9.711], [6.414, 8.83, 8.035], [0.511, 3.837, 9.702], [1.875, 9.097, 7.851], [10.371, 2.796, 3.469], [3.162, 0.603, 4.054], [5.122, 1.313, 5.974], [6.767, 7.935, 1.25], [2.591, 3.484, 3.448], [6.721, 7.258, 4.328], [5.722, 9.456, 3.231], [4.608, 8.968, 5.912], [1.567, 0.325, 0.789], [9.107, 8.295, 6.566], [9.944, 9.715, 4.054], [4.664, 4.022, 9.298]], "Y": [[0.664, 4.533, 2.194], [10.346, 9.651, 8.073], [2.34, 7.47, 0.813], [8.299, 0.29, 10.523], [2.347, 10.506, 9.667], [10.865, 10.563, 2.258], [7.802, 5.869, 1.995], [2.983, 1.496, 1.959], [2.718, 10.278, 6.065], [0.587, 2.094, 7.42], [9.076, 0.301, 5.487], [0.149, 7.728, 4.13], [6.184, 10.867, 7.456], [2.33, 5.61, 5.609], [6.347, 4.785, 5.13], [4.171, 2.268, 7.965], [7.921, 8.975, 3.085], [4.295, 8.214, 8.213], [5.739, 0.629, 3.912], [2.657, 4.182, 10.378]], "Zr": [[10.01, 4.02, 5.035], [8.572, 2.53, 2.395], [4.502, 7.886, 4.108], [8.109, 2.684, 8.053], [1.418, 7.15, 8.48], [3.443, 2.505, 5.007], [4.288, 4.483, 2.474], [7.083, 7.989, 6.278], [9.592, 4.809, 10.086], [9.499, 6.282, 7.248], [10.133, 7.905, 0.469], [6.033, 5.337, 8.38], [6.002, 3.127, 10.81], [7.206, 7.974, 9.97], [5.146, 9.373, 1.128], [0.316, 1.955, 10.615]]}}, "run_times": ["melt and quench on the learned potential PET-MAD-S 1.6 (with VASP's single points, to correct its pressure), 6 runs (98 to 103 atoms): 5,870 to 12,470 s each on 4 vCPUs (AMD EPYC).", "r²SCAN+rVV10 relaxation in VASP, 6 runs (98 to 103 atoms): 343 to 1,513 s each on 16 vCPUs (AMD EPYC, Intel Xeon).", "r²SCAN response to a field in VASP, 4 runs (98 to 103 atoms): 2,246 to 3,095 s each on 16 vCPUs (AMD EPYC).", "r²SCAN+rVV10 force constants in VASP, 4 runs (98 to 103 atoms): 531 to 846 s each on 16 vCPUs (AMD EPYC, Intel Xeon).", "r²SCAN+rVV10 elastic constants in VASP, 6 runs (98 to 103 atoms): 692 to 1,309 s each on 16 vCPUs (AMD EPYC, Intel Xeon).", "HSE06 levels in VASP, 4 runs (98 to 103 atoms): 241 to 478 s each on 16 vCPUs (AMD EPYC, Intel Xeon).", "r²SCAN optical spectrum in VASP, 4 runs (98 to 103 atoms): 760 to 1,082 s each on 16 vCPUs (AMD EPYC)."]}